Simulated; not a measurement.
{"formula": "Y2NS", "space_group": "P6_3/mmc", "property": "Bader charges", "method": {"name": "r²SCAN, with Bader's analysis of the density", "program": "our DFT code", "known_error": "In our tests on over 100 crystals, our DFT code's and VASP's mean charges of an element differed by 0.01 e in the median, and by about 0.3 e at most, in perchlorates, where our DFT code's match a calculation with all the electrons."}, "notes": ["A Bader charge is not an oxidation state: in a salt it's usually smaller, and in an alloy it also counts how the atoms share the space.", "Our own script averages the atoms' charges, and gives any maximum of the density on a bond between two like atoms of a non-metal or metalloid to those atoms.", "Electrons between the atoms, as in an electride, count as an atom's unless the density has a maximum there."], "caution": "The crystal's structure or ground state is in some doubt; see the notes after the results.", "structure": {"cell": {"a": 3.608, "c": 12.674}, "sites": [["Y", "4f", "1/3", "2/3", 0.6028], ["N", "2a", 0, 0, 0], ["S", "2c", "1/3", "2/3", 0.25]], "relaxed_in": "r²SCAN", "starting_structure": "a calculated one from the Open Quantum Materials Database"}, "values": {"mean_charges_e": {"Y": 1.79, "N": -2.07, "S": -1.52}, "mean_basin_volumes_Å3": {"Y": 14.3, "N": 17.2, "S": 25.5}}, "ground_state": {"method": "r²SCAN", "program": "our DFT code", "energy_above_hull_meV_per_atom": 28, "magnetic_order": "none"}, "notes_on_the_results": {"notes": ["The remaining notes are on the crystal's structure and ground state.", "Another structure of this formula, one from Alexandria in space group R-3m, lies 19 meV per atom below the crystal."]}, "run_times": {"this_property": ["Our DFT code, r²SCAN single point with Bader charges (8 atoms, 784 k-points): 11 s on 4 vCPUs (AMD EPYC)."]}}